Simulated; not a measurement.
{"formula": "HfCoSb", "space_group": "F-43m", "property": "the elastic constants, and the bulk, shear and Young's moduli", "method": {"name": "small strains, starting from the crystal as relaxed in rev-vdW-DF2", "program": "VASP 6.6.1", "run_in": "rev-vdW-DF2", "as_run": ["VASP strained the relaxed crystal, in rev-vdW-DF2."], "in_general": "The cell is strained slightly along each independent direction, its atoms are relaxed, and the elastic constants are read from the stresses, in the ground state's own method and magnetic order. The moduli are Hill's means for a dense polycrystal at 0 K. They say how a perfect crystal gives at first, and nothing of when it yields or breaks. Our DFT code, VASP or ABINIT gives the forces and stresses, and our own scripts fit the constants to them. Outside our DFT code they also relax the atoms, and they correct VASP's stress for its cutoff."}, "notes": ["VASP strained the relaxed crystal, in rev-vdW-DF2."], "structure": {"cell": {"a": 6.032}, "sites": [["Hf", "4a", 0, 0, 0], ["Co", "4c", 0.25, 0.25, 0.25], ["Sb", "4b", 0.5, 0.5, 0.5]], "relaxed_in": "rev-vdW-DF2", "starting_structure": "a calculated one from the Open Quantum Materials Database"}, "values": {"bulk_modulus_in_GPa": 148, "shear_modulus_in_GPa": 84, "Young's_modulus_in_GPa": 212}, "notes_on_the_results": {"notes": ["Elastic constants in GPa (atoms relaxed under strains of about 1%): C₁₁ = 284, C₁₂ = 80.2, C₄₄ = 74.0.", "A polycrystal, by Hill's mean: bulk modulus 148 GPa, shear modulus 84.1 GPa, Young's modulus 212 GPa, Poisson's ratio 0.26."]}, "run_times": {"this_calculation": ["The learned potential PET-OMat, finite-difference Hessian to precondition DFT's relaxation, 2 runs (3 atoms): 9 to 11 s each on 4 vCPUs (AMD EPYC).", "VASP, rev-vdW-DF2 relaxation in a fixed cell for the elastic constants, 2 runs (3 atoms, 7×7×7 k-mesh, 2 steps): 49 to 53 s each on 16 vCPUs (AMD EPYC).", "Together these used 29 vCPU-minutes."]}}